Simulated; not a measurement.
{"formula": "KPdCl2F", "space_group": "P4/mmm", "property": "orbital make-up of the electronic states", "method": {"name": "r²SCAN, with Löwdin's projections of the states", "program": "our DFT code", "known_error": "In our tests on 61 crystals, our DFT code and VASP agreed within 0.05 eV on a centre and 1 point on a share nine times in ten, but another choice of orbitals often changes a share by 10 to 60% of itself, and typically moves a centre by 0.1 eV, or by 0.3 for an early metal's d and 0.7 for a metal's p."}, "notes": ["Our DFT code projects the states on free atoms' orbitals, made orthogonal by Löwdin's method, and our own script averages over energy, so counts and shares are approximate.", "A shell's centre is the mean energy of the middle 80% of its filled states, over all its element's atoms, and its marks are the means around their 10% and 90% points. Its count includes its share of the bonds, so a formally empty shell has one too.", "What a shell has below the lowest energy that is counted, as in the 2s bands of N, O and F, is left out, so its count can be short.", "Energies are from the valence-band top, and states are counted down to −12 eV, or −17 for K 3p. A shell may have gaps between its marks, so its centre is a mean and needn't be a level. Weight in a distant band can pull a mark far out, and the centre too.", "The shares of the highest filled and the lowest empty state are means over any states that are degenerate with them. Those within 0.3 eV can differ, since a flatter band nearby can outweigh that state.", "The rest of the states lies in shells that aren't named, such as most elements' outer s, or in no orbital, as between the atoms. Most metals' empty p shells aren't projected on, so their neighbours' counts and shares take in part of that weight.", "The remaining notes are on the crystal's structure and ground state.", "r²SCAN can choose the wrong magnetic order, or give one to a crystal that really has none."], "caution": "The crystal's structure or ground state is in some doubt; see the notes after the results.", "values": {"filled_shells": {"K 3p": {"electrons_per_atom": 6.0, "centre_eV": -12.56, "lower_mark_eV": -12.6, "upper_mark_eV": -12.5}, "Pd 4d": {"electrons_per_atom": 8.5, "centre_eV": -2.13, "lower_mark_eV": -4.9, "upper_mark_eV": -0.7}, "Cl 3p": {"electrons_per_atom": 5.5, "centre_eV": -2.91, "lower_mark_eV": -4.9, "upper_mark_eV": -1.1}, "F 2p": {"electrons_per_atom": 5.7, "centre_eV": -3.69, "lower_mark_eV": -5.5, "upper_mark_eV": -1.4}}, "shares_within_0.3_eV_of_the_valence_band_top_percent": {"Pd 4d": 53, "Cl 3p": 29, "F 2p": 13, "the rest": 5}, "shares_within_0.3_eV_of_the_conduction_band_bottom_percent": {"Pd 4d": 64, "Cl 3p": 22, "F 2p": 2, "the rest": 12}, "shares_of_the_highest_filled_state_percent": {"Pd 4d": 54, "F 2p": 24, "Cl 3p": 18, "the rest": 4}, "shares_of_the_lowest_empty_state_percent": {"Pd 4d": 66, "Cl 3p": 19, "the rest": 15}}, "structure": {"cell": {"a": 4.962, "c": 4.248}, "sites": [["K", "1a", 0, 0, 0], ["Pd", "1d", 0.5, 0.5, 0.5], ["Cl", "2e", 0, 0.5, 0.5], ["F", "1c", 0.5, 0.5, 0]], "relaxed_in": "r²SCAN", "starting_structure": "a calculated one from the Alexandria database"}, "ground_state": {"method": "r²SCAN", "program": "our DFT code", "energy_above_hull_meV_per_atom": 37, "magnetic_order": "antiferromagnetic"}, "notes_on_the_results": {"notes": ["The highest energy at which K 3p holds most of the states is −12.45 eV, and the next band begins 6.25 eV above that.", "The remaining notes are on the crystal's structure and ground state.", "Without a U, the gap in r²SCAN of a compound with moments on an open d shell can be several times too narrow."]}, "run_times": {"this_property": ["Our DFT code, r²SCAN single point with density of states (10 atoms, 6×6×6 k-mesh, 11×11×11 k-mesh for the density of states, spin-polarised): 30 s on 16 vCPUs (Intel Xeon)."]}}